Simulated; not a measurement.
{"formula": "Ba6Ga2NF", "space_group": "Fm-3m", "property": "magnetic ground state among collinear orders", "method": {"name": "r²SCAN+rVV10", "program": "dft", "known_error": "On metals with no moment on V to Ni or in an f shell in our tests, it told rightly whether a magnet has a net moment or is an antiferromagnet in 4 of 7, gave moments to 7 of 18 that have no magnetic order, and made weak magnets' moments several times too large. Its competing phases and elements may have used any of our builds. Put on one zero, their energies agreed within 0.13 meV per atom in nine of ten, but about one magnetic run in fifty ended in another state."}, "notes": ["The moments are spins alone, and a site's is that within a sphere whose radius is about 0.4 of its atom's shortest bond."], "caution": "Some of these results are doubtful; see the notes after them.", "structure": {"cell": {"a": 10.932}, "sites": [["Ba", "24e", 0.2427, 0, 0], ["Ga", "8c", 0.25, 0.25, 0.25], ["N", "4a", 0, 0, 0], ["F", "4b", 0.5, 0.5, 0.5]], "relaxed_in": "r²SCAN+rVV10", "starting_structure": "a calculated one from the Alexandria database"}, "values": {"magnetic_order": "ferromagnetic", "kind_of_order_is_decided_in_this_method": false, "net_moment_μB_per_formula_unit": 1.8, "magnetisation_T": 0.064, "site_moments_μB": {"Ga": 0.38}, "spin_polarisation_at_fermi_level_percent": -49, "list_of_orders": [{"order": "parallel spins", "energy_meV_per_magnetic_atom": 0}, {"order": "no moments", "energy_meV_per_magnetic_atom": 1.2}, {"order": "spins opposed in 2/3 of the Ga–Ga pairs at 5.46 Å (0.2 μB on Ga)", "energy_meV_per_magnetic_atom": 5.9}, {"order": "spins opposed in half of the Ga–Ga pairs at 5.46 Å (0.2 μB on Ga)", "energy_meV_per_magnetic_atom": 6.4}]}, "ground_state": {"method": "r²SCAN+rVV10", "program": "dft", "energy_above_hull_meV_per_atom": 32}, "notes_on_the_results": {"notes": ["By their coarse meshes of k-points, the list's energies can be several meV off.", "The polarisation is averaged over about 0.1 eV, and is negative since it favours the minority spin.", "The magnetic order is undecided, since the lowest states are too close to rank with confidence. The values are for one of them. DFT often gives a metal weak moments that the real one lacks, so this one's may not be real.", "This is the lowest state found from six collinear starts. The list's distances and energies, per Ga, are from rougher runs with fewer k-points, on the structure relaxed from parallel spins."]}}